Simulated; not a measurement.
{"property": "core-level binding energies and their shifts (XPS)", "surface": "hydroxylated monoclinic ZrO₂(-111), with 4.5 bridging OH per nm²", "species": "Hacac (acetylacetone (enol)), adsorbed whole. 2 of its O are each bonded to 1 Zr of the surface; 1 of its C is bonded to 1 O of the surface. Within the slab 1 Zr–O bond opened.", "structure_from": "r²SCAN+rVV10 in our DFT code relaxed it, after a search with a learned potential. It's the lowest structure found in which the adsorbate stays whole, but the search also met a lower product of a reaction. In that functional it lies at -1.29 eV from the clean slab and the free adsorbate.", "series": ["Core levels after adsorption of the β-diketones on hydroxylated monoclinic ZrO₂(-111), with 4.5 bridging OH per nm², changing the end groups", "Core levels after adsorption of Hacac on hydroxylated crystalline oxides, changing the oxide", "Core levels after adsorption of Hacac on monoclinic ZrO₂(-111), changing how the surface is ended"], "slab": "The slab was cut from the bulk crystal, with 3 trilayers, of which the lowest is held. Water was split on it, at places that were sought with the learned potential PET-MAD and ranked in r²SCAN+rVV10. Its back has the same ending, which is held too. Here its cell has 20 H, 80 O, 36 Zr and 5 C in all, on 1.33 nm², which makes 0.75 of the added species per nm². Every OH bridges two Zr, whereas half of those on the like face of HfO₂ are terminal, so the two differ in their sites as well as their cation.", "definition": "A binding energy is the energy that takes one electron out of that atom's core shell, with the other electrons relaxed and the nuclei held, as in the main line of an X-ray photoelectron spectrum (XPS). It counts from the clean face's vacuum level, with the substrate's own lines held where they are on the clean face, as spectra are aligned in practice. A measured spectrum counts from the sample's Fermi level, and so lies several eV lower, so it's the distances between the lines here, the substrate's included, that compare with one. A shift is this line less the other, so that a positive one is a higher binding energy. Its initial-state part is the change in the depth of the shell's Kohn–Sham level without a hole, and its final-state part is the rest, which is negative where the hole is better screened. Satellites, multiplets and vibrations are left out.", "method": "Plane-wave PAW DFT in VASP 6.6.1, in r²SCAN, HSE06 and PBEsol, all on that one structure, with a cutoff of 450 eV, real-space projectors, Gaussian smearing of 0.05 eV, the Γ point, and the Coulomb kernel cut off across the vacuum. The PAW files are H, O, Zr_sv and C. Each energy is the difference of two self-consistent total energies, with and without the hole (ΔSCF). The hole is spherical and has no spin, and the rest of the core is frozen. The runs have no spin. The electron leaves the slab. Our own classical correction turns the thin slab, with a hole in every cell, into a thick solid with one hole. It treats the hole as a charge in a layered dielectric (after Komsa and Pasquarello, Phys. Rev. Lett. 110, 095505, 2013), whose permittivity is the slab's own answer to a field in r²SCAN. With a hole the bands' fillings are held, with few or no empty bands, so VASP's warnings of too few bands and of their order are expected. The energy is minimised until a step gains under 3 meV, or for at most 16 steps (twice, if those still gain over 30), in PBEsol from the ground state's orbitals, and then in each other functional from the last one's. That aims at the state which grows out of the ground state, though where the hole pulls an empty level down, electrons can drift into it. Charges are Bader's, from critic2, and count the hole's own. They're only a rough guide to a shift, since a hole makes its atom's basin swell, and the border between two atoms of one element moves easily. So a species' gain of Bader electrons overstates what the hole draws from the slab, most of all where its atom is bonded to the surface. A bond here is a distance within about 0.4 Å of the sum of two covalent radii.", "scale": "The calculation gives only differences, so each functional is made to match one measured line of each element, which no shift depends on: O 1s at 539.9 eV in H2O gas (as given by Ozaki et al., 2016); C 1s at 290.84 eV in CH4 gas (as given by Wang and Chong, 2025); Zr 3d5/2 at 178.8 eV from the Fermi level in zirconium (as given by the X-Ray Data Booklet), with HSE06 made to match r²SCAN on ZrCl4 gas instead. ", "known_errors": "Our lab check was on OH, water and small molecules on oxides, half of them on TiO₂. r²SCAN missed 14 measured shifts between two lines of one element in one sample by 0.30 eV on average, or 11% of their mean size (HSE06 by 0.31 eV and PBEsol by 0.29 eV), and by 1.1 at most, and had the right sign in 14 of the 14 of 0.2 eV or more. It missed 4 distances between lines of unlike elements by 0.34 eV on average, or 0.16% (HSE06 by 0.26 eV and PBEsol by 0.53 eV), and by 0.5 at most. That met our own marks. It had no case like this one, with such a species on this sort of substrate, so these values' errors may be larger. A transition metal's own line in a compound is less sure: r²SCAN missed 6 measured shifts of Ti, Cr, Fe and Co between gases by 0.45 eV on average, or 18% (HSE06 by 0.30 eV). The scale of Zr is set in a metallic crystal, and carries over to other materials less well. On such scales r²SCAN's binding energies of gases were off from measurements by -0.1 to +0.1 eV for Sn, -1.2 to -0.3 eV for Ti, -1.1 to -0.3 eV for Cr, +0.3 to +0.4 eV for Fe and +0.2 to +0.9 eV for Co (at most 0.3%), and no other element was tested. A distance between such a line and another element's has that error too, and shifts between like compounds should be surer. On the molecules by which we chose the PAW files, r²SCAN's shifts differed on average from those of all-electron PySCF, whose whole core relaxes, by 0.03 eV for O (2%; 8 molecules; 0.05 eV in the final-state part alone), 0.05 eV for C (1%; 10 molecules; 0.03 eV in the final-state part alone) and 0.05 eV for Zr (2%; 4 molecules; 0.05 eV in the final-state part alone). In tests on a few insulators and semiconductors, a line moved by 0.03 eV on average and 0.16 at most with the holes twice as far apart, at the same coverage (21 holes, in PBEsol); by 0.03 eV on average and 0.10 at most with a thicker slab (9 holes, in PBEsol); by 0.01 eV on average and 0.08 at most with a finer k-mesh (15 holes, in PBEsol); by 0.03 eV on average and 0.13 at most with a cutoff of 600 eV and exact projectors (9 holes, in r²SCAN). Between our thin slabs of one compound, the distance of the substrate's own lines from each other varies by up to about 0.4 eV (0.7 in SrTiO₃). No shift of a surface species from a free molecule was checked against measurements, and such a one also has the error of the face's vacuum level. The lines are for this coverage, and include the field of the species in the other cells. In three PBEsol tests outside metals, a quarter of the coverage moved a line by 0.14 to 0.37 eV, or 14 to 27% of the species' change to the vacuum level. A line also depends on its structure: bonds 0.02 Å shorter moved one molecule's Hf 4f by 0.22 eV.", "substrate": {"about": "Its own lines are of a hole on one atom near the clean slab's middle, which is only 5 Å under its outermost atoms, moved by their initial-state shifts to the mean of that element's atoms there.", "binding_energy_eV": {"Zr 3d5/2": {"r²SCAN": 186.1, "HSE06": 186.12, "PBEsol": 185.78}, "O 1s": {"r²SCAN": 534.66, "HSE06": 534.63, "PBEsol": 534.83}}, "standard_deviation_of_those_atoms'_levels_in_r²SCAN_eV": {"Zr": 0.05, "O": 0.22}, "electronic_permittivity_in_the_slab's_middle_in_r²SCAN": 4.9, "change_of_the_vacuum_level_from_the_clean_face's_in_r²SCAN_eV": -0.34}, "lines": [{"line": "O 1s", "atom": "O1", "which_is": "O in Hacac, bonded to C, and to Zr of the surface", "atoms_like_it_with_itself": 1, "bond_lengths_ang": {"C": [1.38], "surface Zr": [2.13]}, "hydrogen_bonds": ["accepted from O, 1.50 Å from the H"], "height_over_the_clean_face's_outermost_heavy_atom_ang": 0.4, "binding_energy_eV": {"r²SCAN": 535.94, "HSE06": 535.92, "PBEsol": 536.06}, "shifts": [{"from": "the substrate's own line", "eV": {"r²SCAN": 1.28, "HSE06": 1.28, "PBEsol": 1.23}, "initial-state_part_in_r²SCAN_eV": 0.4, "final-state_part_in_r²SCAN_eV": 0.88}, {"from": "free Hacac's O bonded to C", "initial-state_part_in_r²SCAN_eV": 0.03, "final-state_part_in_r²SCAN_eV": -1.3}], "in_r²SCAN": {"bader_charge_without_and_with_the_hole_e": [-1.26, -0.74], "species'_gain_of_bader_electrons_with_the_hole": 0.27, "correction_for_the_hole's_images_already_included_eV": 2.54}}, {"line": "C 1s", "atom": "C2", "which_is": "C in Hacac, bonded to O and 2 C, and to O of the surface", "atoms_like_it_with_itself": 1, "bond_lengths_ang": {"O": [1.38], "C": [1.51, 1.52], "surface O": [1.5]}, "height_over_the_clean_face's_outermost_heavy_atom_ang": 1.3, "binding_energy_eV": {"r²SCAN": 292.89, "HSE06": 293.06, "PBEsol": 292.87}, "shifts": [{"from": "free Hacac's C bonded to O and 2 C (the one at 292.87 eV in r²SCAN, 1.25, 1.43 and 1.50 Å from its heavy neighbours)", "eV": {"r²SCAN": 0.02, "HSE06": -0.01, "PBEsol": 0.03}, "initial-state_part_in_r²SCAN_eV": 1.25, "final-state_part_in_r²SCAN_eV": -1.23}], "in_r²SCAN": {"bader_charge_without_and_with_the_hole_e": [1.03, -0.1], "species'_gain_of_bader_electrons_with_the_hole": 0.55, "correction_for_the_hole's_images_already_included_eV": 2.65}}, {"line": "O 1s", "atom": "O3", "which_is": "O in Hacac, bonded to H and C, and to Zr of the surface", "atoms_like_it_with_itself": 1, "bond_lengths_ang": {"H": [1.03], "C": [1.36], "surface Zr": [2.48]}, "hydrogen_bonds": ["donated to O, 1.50 Å from the H"], "height_over_the_clean_face's_outermost_heavy_atom_ang": 0.8, "binding_energy_eV": {"r²SCAN": 537.69, "HSE06": 537.67, "PBEsol": 537.68}, "shifts": [{"from": "the substrate's own line", "eV": {"r²SCAN": 3.03, "HSE06": 3.03, "PBEsol": 2.86}, "initial-state_part_in_r²SCAN_eV": 1.76}, {"from": "free Hacac's O bonded to H and C", "eV": {"r²SCAN": -1.0, "HSE06": -1.0, "PBEsol": -1.04}, "initial-state_part_in_r²SCAN_eV": 0.33, "final-state_part_in_r²SCAN_eV": -1.33}], "in_r²SCAN": {"bader_charge_without_and_with_the_hole_e": [-0.76], "species'_gain_of_bader_electrons_with_the_hole": 0.19, "correction_for_the_hole's_images_already_included_eV": 2.61}}, {"line": "C 1s", "atom": "C4", "which_is": "C in Hacac, bonded to 2 C and O", "atoms_like_it_with_itself": 1, "bond_lengths_ang": {"C": [1.35, 1.49], "O": [1.36]}, "height_over_the_clean_face's_outermost_heavy_atom_ang": 1.7, "binding_energy_eV": {"r²SCAN": 291.56, "HSE06": 291.68, "PBEsol": 291.56}, "shifts": [{"from": "free Hacac's C bonded to O and 2 C (the one at 292.87 eV in r²SCAN, 1.31, 1.38 and 1.49 Å from its heavy neighbours)", "eV": {"r²SCAN": -1.31, "HSE06": -1.33, "PBEsol": -1.31}, "initial-state_part_in_r²SCAN_eV": -0.09, "final-state_part_in_r²SCAN_eV": -1.22}], "in_r²SCAN": {"bader_charge_without_and_with_the_hole_e": [0.33, -0.61], "species'_gain_of_bader_electrons_with_the_hole": 0.21, "correction_for_the_hole's_images_already_included_eV": 2.7}}, {"line": "C 1s", "atom": "C5", "which_is": "C in Hacac, bonded to H and 2 C", "atoms_like_it_with_itself": 1, "bond_lengths_ang": {"H": [1.08], "C": [1.35, 1.51]}, "height_over_the_clean_face's_outermost_heavy_atom_ang": 1.9, "binding_energy_eV": {"r²SCAN": 289.2, "HSE06": 289.29, "PBEsol": 289.29}, "shifts": [{"from": "free Hacac's C bonded to H and 2 C", "eV": {"r²SCAN": -0.94, "HSE06": -0.87, "PBEsol": -0.95}, "initial-state_part_in_r²SCAN_eV": 0.41, "final-state_part_in_r²SCAN_eV": -1.35}], "in_r²SCAN": {"bader_charge_without_and_with_the_hole_e": [0.12, -1.22], "species'_gain_of_bader_electrons_with_the_hole": 0.2, "correction_for_the_hole's_images_already_included_eV": 2.72}}, {"line": "C 1s", "atom": "C6", "which_is": "C in Hacac, bonded to 3 H and C", "atoms_like_it_with_itself": 2, "bond_lengths_ang": {"H": [1.09, 1.09, 1.09], "C": [1.52]}, "height_over_the_clean_face's_outermost_heavy_atom_ang": 2.4, "binding_energy_eV": {"r²SCAN": 289.75, "HSE06": 289.79, "PBEsol": 289.74}, "shifts": [{"from": "free Hacac's C bonded to 3 H and C (the one at 290.88 eV in r²SCAN, 1.50 Å from its heavy neighbour)", "eV": {"r²SCAN": -1.13, "HSE06": -1.15, "PBEsol": -1.14}, "initial-state_part_in_r²SCAN_eV": -0.03, "final-state_part_in_r²SCAN_eV": -1.1}], "in_r²SCAN": {"bader_charge_without_and_with_the_hole_e": [0.01, -1.08], "species'_gain_of_bader_electrons_with_the_hole": 0.17, "range_of_the_like_atoms'_initial-state_shifts_from_this_one_eV": [0.0, 0.29], "correction_for_the_hole's_images_already_included_eV": 2.81}}, {"line": "Zr 3d5/2", "atom": "Zr7", "which_is": "surface Zr bonded to 6 O, and to O of the species", "atoms_like_it_with_itself": 2, "bond_lengths_ang": {"O": [2.02, 2.06, 2.1, 2.13, 2.18, 2.31], "species O": [2.48]}, "height_over_the_clean_face's_outermost_heavy_atom_ang": -1.6, "binding_energy_eV": {"r²SCAN": 185.87, "HSE06": 185.88, "PBEsol": 185.57}, "shifts": [{"from": "the substrate's own line", "eV": {"r²SCAN": -0.24, "HSE06": -0.24, "PBEsol": -0.21}, "initial-state_part_in_r²SCAN_eV": -0.33, "final-state_part_in_r²SCAN_eV": 0.09}], "in_r²SCAN": {"bader_charge_without_and_with_the_hole_e": [2.65, 2.7], "range_of_the_like_atoms'_initial-state_shifts_from_this_one_eV": [0.0, 0.31], "correction_for_the_hole's_images_already_included_eV": 2.27}}, {"line": "O 1s", "atom": "O8", "which_is": "surface O bonded to H and Zr, and to C of the species", "atoms_like_it_with_itself": 1, "bond_lengths_ang": {"H": [0.97], "Zr": [2.42], "species C": [1.5]}, "height_over_the_clean_face's_outermost_heavy_atom_ang": 0.7, "binding_energy_eV": {"r²SCAN": 537.39, "HSE06": 537.44, "PBEsol": 537.4}, "shifts": [{"from": "the substrate's own line", "eV": {"r²SCAN": 2.73, "HSE06": 2.8, "PBEsol": 2.57}, "initial-state_part_in_r²SCAN_eV": 1.68, "final-state_part_in_r²SCAN_eV": 1.05}], "in_r²SCAN": {"bader_charge_without_and_with_the_hole_e": [-1.23, null], "correction_for_the_hole's_images_already_included_eV": 2.54}}], "agreement_of_the_functionals": {"shifts_whose_sign_they_agree_on": 9, "shifts_whose_sign_they_disagree_on": 0, "other_shifts_within_0.1_eV_of_zero_in_one_or_more": 1, "their_mean_span": "0.07 eV, or 5% of the shifts' mean size"}, "clean_face's_top_atoms'_binding_energies_in_r²SCAN_eV": ["O bonded to H and 2 Zr, 0.0 Å deep: 535.68", "O bonded to H and 2 Zr, 0.3 Å deep: 536.22", "Zr bonded to 7 O, 1.2 Å deep: 186.55", "O bonded to 3 Zr, 1.2 Å deep: 534.07", "Zr bonded to 6 O, 1.7 Å deep: 185.88", "O bonded to 4 Zr, 2.6 Å deep: 534.58", "Zr bonded to 7 O, 2.0 Å deep: 186.24", "O bonded to 3 Zr, 1.8 Å deep: 534.34", "O bonded to 3 Zr, 2.8 Å deep: 534.17"], "structure": {"about": "In Å, with z along the outward normal. The atoms with lines are numbered, and the rest of the species and the slab's nearest atoms follow.", "cell_ang": [[11.97, 0.0, 0.0], [-4.981, 11.115, 0.0], [0.0, 0.0, 24.0]], "atoms": ["O1 0.00 0.00 0.00", "C2 0.64 0.79 0.93", "O3 -2.22 1.02 0.37", "C4 -1.63 1.88 1.24", "C5 -0.31 1.80 1.52", "C6 1.34 -0.07 1.97", "Zr7 -2.95 1.27 -1.99", "O8 1.74 1.57 0.26", "C -2.59 2.83 1.85", "H 2.09 -0.68 1.46", "H 0.62 -0.71 2.45", "H 1.84 0.55 2.71", "H 0.09 2.48 2.27", "H -3.32 2.28 2.45", "H -2.08 3.56 2.49", "H -3.15 3.36 1.07", "H -1.44 0.39 0.12", "H 1.49 2.50 0.23", "O -2.97 0.97 -3.99", "O -3.34 3.27 -1.65", "O -4.24 -0.24 -1.31", "O -0.92 1.88 -2.04", "Zr 0.19 0.04 -2.12", "O -1.80 -0.57 -1.88", "H -0.97 3.64 -0.06", "O -5.08 1.77 -2.73", "Zr 3.18 1.57 -1.68", "O -4.48 4.89 -0.38", "O 2.12 3.49 -1.33", "H -0.94 -2.40 -0.21", "O 2.26 -0.40 -1.56", "O -0.82 4.36 -0.69", "H -4.93 5.65 0.01", "O 1.43 1.65 -2.95", "Zr -4.73 1.89 -4.83", "Zr -5.99 -0.22 -2.42", "Zr -2.55 5.31 -1.66", "O 4.86 0.56 -0.68", "O 0.57 -1.93 -2.78", "Zr -3.24 -2.15 -1.68", "O -1.47 -3.05 -0.68"]}, "run_times": ["the ground state of a slab in VASP, in PBEsol and then r²SCAN and then HSE06, with its answer to a field (141 atoms): 3,878 s on 16 vCPUs (AMD EPYC).", "a core hole of a slab in VASP, in PBEsol and then r²SCAN and then HSE06, 8 runs (141 atoms): 1,904 to 3,313 s each on 16 vCPUs (AMD EPYC, Intel Xeon)."]}